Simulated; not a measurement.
{"formula": "Pb3ZrTi2O9", "space_group": "Pmm2", "property": "effective masses", "method": {"name": "r²SCAN without spin–orbit coupling or phonons, as the bare bands' conductivity masses, averaged over each edge's carriers at 300 K", "program": "The DFT code and BoltzTraP2 26.3.1", "known_error": "In our tests against HSE06 with spin–orbit coupling, r²SCAN's mean masses were 8% off for the electrons of 12 semiconductors and 13% off for the holes of nine, which were mostly too light."}, "notes": ["A carrier's mass is the harmonic mean over directions.", "The distance to the next band is the least at one k-point, among the states within 0.1 eV of the edge.", "Spin–orbit coupling on its heavy atoms can change the masses markedly.", "Values are capped at 50 mₑ. A heavier mass is only rough, and the interpolation's noise can make it far too light.", "Coordinates of k are in the reciprocal axes of the conventional cell.", "The remaining notes are on the crystal's structure and ground state.", "The gap in r²SCAN is typically 20 to 30% too narrow, by our tests."], "values": {"electron_mass_mₑ": 1.4, "electron_masses_by_direction_mₑ": {"along a": 0.88, "along b": 1.0, "along c": "over 50"}, "electron_density_of_states_mass_mₑ": 3.6, "effective_density_of_conduction_states_at_300_K_per_cm3": 1.7e+20, "conduction_bottom_at": "zone-boundary point k = (0, 0, 0.5)", "distance_to_the_next_conduction_band_eV": 0.45, "hole_mass_mₑ": 0.59, "hole_masses_by_direction_mₑ": {"along b": 0.43, "along a": 0.53, "along c": 1.2}, "hole_density_of_states_mass_mₑ": 0.83, "effective_density_of_valence_states_at_300_K_per_cm3": 1.9e+19, "valence_top_at": "zone-boundary point k = (0, 0.5, 0)", "distance_to_the_next_valence_band_eV": 0.62}, "structure": {"cell": {"a": 3.966, "b": 11.793, "c": 4.366}, "sites": [["Pb", "1a", 0, 0, 0], ["Pb", "2g", 0, 0.3251, 0.001], ["Zr", "1d", 0.5, 0.5, 0.5586], ["Ti", "2h", 0.5, 0.1622, 0.5511], ["O", "1b", 0, 0.5, 0.661], ["O", "1c", 0.5, 0, 0.6528], ["O", "1d", 0.5, 0.5, 0.1112], ["O", "2g", 0, 0.1626, 0.6436], ["O", "2h", 0.5, 0.163, 0.1515], ["O", "2h", 0.5, 0.3231, 0.6486]], "relaxed_in": "r²SCAN", "starting_structure": "a calculated one from the Materials Project"}, "ground_state": {"method": "r²SCAN", "program": "dft", "energy_above_hull_meV_per_atom": 23, "magnetic_order": "none"}, "notes_on_the_results": {"notes": ["Electrons, whose edge lies at the zone-boundary point k = (0, 0, 0.5): 0.88 mₑ along a, 1.01 along b and 240 along c, with a harmonic mean of 1.41. Their density-of-states mass, with all bands and valleys, is 3.56 mₑ. At the edge's own wavevector, the next band lies 0.48 eV higher. Among the states within 0.1 eV of the edge, that vertical distance falls to about 0.45 eV."]}, "run_times": {"this_property": ["r²SCAN single point with band energies (15 atoms, 50 k-points, bands at 60 k-points): 42 s on 4 vCPUs (AMD EPYC).", "r²SCAN single point with band energies, 5 runs (15 atoms, 50 k-points): from 10 s (bands at 96 k-points) to 38 s (bands at 320 k-points) on 16 vCPUs, summing to 1.8 min.", "BoltzTraP2, band interpolation and Boltzmann transport (15 atoms, 4 bands, 610 irreducible k-points): 26 s on 4 vCPUs (AMD EPYC).", "Together these used 34 vCPU-minutes."]}}